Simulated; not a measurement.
{"step": "Al(C2H5)Cl* → AlCl* + C2H5*", "face": "η₂-CuAl(001)", "about": "Part of a network of reactions for the thermal atomic layer deposition of CuAl on itself. The slab was cut from the crystal at rev-vdW-DF2's lattice (a = 12.064, b = 4.085, c = 6.914 Å), and is 11.3 Å thick, with its lowest 70% of atoms held and Al and Cu outermost. That cell is monoclinic, with β = 124.9°. In rev-vdW-DF2 it had the lowest surface energy of 43 endings of 6 low-index faces that aren't polar, each in its smallest cell, at chemical potentials midway between those of the film's equilibria with its two neighbouring solids. In rev-vdW-DF2's tests of this slab with Cl, CO and an adatom, a finer k-mesh than the energies' moved an energy of adsorption by up to 0.02 eV (1.6%), a wider cell (where the site was the same) by 0.01 eV (1.1%), and more held layers by 0.05 eV (3.6%), where the percentages are of those energies' mean size. The film is taken to be this form of the crystal, though it may grow in another, or be amorphous.", "method": "Plane-wave PAW DFT in our DFT code. rev-vdW-DF2 made the structures and vibrations, from starts that learned potentials proposed, and r²SCAN+rVV10, optB88-vdW and RPBE are single points on those structures. optB88-vdW is close kin to rev-vdW-DF2, so their agreement shows little, and RPBE has no dispersion, so it binds large fragments too weakly. A star marks what is adsorbed. Each fragment is alone in its cell on a clean face, where a film that grows is crowded and rough. Energies are electronic, with no zero-point energy unless they say so. The slab is Al60Cu55, with its lowest 80 atoms held, in a cell of 1.23 nm² by 30 Å, with a dipole correction. Its k-mesh is 2×2 shifted for structures and 3×3 shifted for energies, which are extrapolated from a Gaussian smearing of 0.2 eV. Each energy had a search for lower electronic states. rev-vdW-DF2's also tested for a magnet, and the other methods have spin only where it found one. Wavenumbers are with the slab held still, so by the reduced mass the stretch of a bond to one of its atoms is too low, by up to about half where that atom is much the lighter. Reactants and products are each at their lowest found, and apart, from runs that aren't among those timed here. Atoms count as bonded within 1.22 times the sum of their covalent radii plus 0.1 Å, and hollows of different stacking aren't told apart.", "search": "The learned potential PET-MAD began 18 scans and 40 guesses with the bonds half made, and refined the lowest, which it also tried at 24 other places. Another learned potential climbed from 32 copies of the lowest tops. DFT tried 4 of the lowest paths, and a lower one may exist. Moves between sites and conformers are taken to be faster than the step. One calculator jumped between all these structures, which is the likely cause of any warning on its trajectory's energy.", "known_errors": ["Against 15 barriers of small molecules on Ru, Rh, Ir and NiAl, derived from measurements (three are those of functionals that match molecular beams, one of them RPBE), the mean absolute error was 0.41 eV (46% of the mean size) in rev-vdW-DF2, 0.50 (55%) in r²SCAN+rVV10, 0.35 (39%) in optB88-vdW and 0.16 (18%) in RPBE. On average rev-vdW-DF2 put the 7 from the gas 0.56 eV (77%) too low, the 5 splittings on the surface 0.29 eV (31%) too low and the 3 recombinations 0.28 eV (22%) too high. In rev-vdW-DF2, 29 differences between them of over 0.2 eV (0.87 on average) were 58% off, and 86% had the right sign. So rev-vdW-DF2 missed our pass mark (0.2 eV and 25%, with differences under 50% off and 85% right in sign). RPBE met it. Trends between faces are barely tested. No measured case had a halogen, a precursor or a large ligand, or was on Mo or a silicide.", "In all 26 whole reactions that were checked against tabulated enthalpies (of metal halides, carbonyls and RuO₄), all four methods put the way from the gaseous precursor to the film too far uphill, by a mean 1.6 to 1.9 eV a molecule (47% to 57% of the mean size). Their spread doesn't show this error, and how it's shared among the steps is unknown.", "A random 162 steps were searched again on PET-MAD alone, about three times as hard and from another seed. In rev-vdW-DF2 its top was over 0.1 eV lower (about 14% of a typical barrier) in 24, and that much higher in 11. Only 10 of the lower ones were converged saddles that lead to the products, and those were at most 0.5 eV lower.", "As a test of the program alone, VASP made r²SCAN+rVV10 single points on the same structures for 1099 steps of smaller fragments without spin. Its barriers differed from our DFT code's by a mean 0.004 eV (0.6% of their mean size), and by at most 0.03."], "outcome": "The top is a saddle that was converged on DFT's forces, with a negative curvature along its mode. DFT relaxations from its two sides gave the structures before and after it. Those could stop at 0.05 eV/Å, so either may be a shelf and no true minimum.", "top_above_the_reactants_eV": {"rev-vdW-DF2": 0.61, "r²SCAN+rVV10": 0.76, "optB88-vdW": 0.59, "RPBE": 0.66, "range": "0.17 eV, 26% of their mean size (0.17 eV without RPBE)"}, "reaction_energy_eV": {"rev-vdW-DF2": 0.0, "r²SCAN+rVV10": 0.13, "optB88-vdW": -0.02, "RPBE": 0.15, "range": "0.17 eV, of values near zero (0.15 eV without RPBE)", "signs": "too near zero to tell"}, "rates": {"about": "By transition-state theory, at kT/h over the highest in free energy of the top and the two sides, with no tunnelling, diffusion or count of equivalent paths. Where two fragments meet, a constant is per site, and is to be multiplied by both coverages. The adsorbate's atoms vibrate harmonically on a rigid slab, with imaginary modes and those under 50 cm⁻¹ raised to that, which understates the entropy of what is loosely bound.", "°C": [200, 300, 400], "forward": {"rev-vdW-DF2_zero_point_change_to_the_top_eV": -0.03, "rev-vdW-DF2_prefactor_over_the_top_at_300_°C_per_s": "2.2e+12", "log10_rate_constant_per_s": {"rev-vdW-DF2": [6.1, 7.2, 7.9], "r²SCAN+rVV10": [4.5, 5.9, 6.8], "optB88-vdW": [6.3, 7.4, 8.1], "RPBE": [5.6, 6.8, 7.6], "range": [1.8, 1.5, 1.3], "range_without_RPBE": [1.8, 1.5, 1.3]}}, "backward": {"rev-vdW-DF2_zero_point_change_to_the_top_eV": 0.0, "rev-vdW-DF2_prefactor_over_the_top_at_300_°C_per_s": "4.6e+12", "log10_rate_constant_per_s": {"rev-vdW-DF2": [6.2, 7.3, 8.1], "r²SCAN+rVV10": [5.9, 7.1, 8.0], "optB88-vdW": [6.2, 7.3, 8.1], "RPBE": [7.3, 8.3, 8.9], "range": [1.4, 1.2, 0.9], "range_without_RPBE": [0.3, 0.2, 0.1]}}}, "in_rev-vdW-DF2": {"apart": {"Al(C2H5)Cl*": "Al to 2 Al and 1 Cu; Cl to 1 Al", "AlCl*": "Al to 3 Al and 2 Cu; Cl to 1 Al", "C2H5*": "C to 1 Al"}, "along_the_path": {"before": {"eV_against_the_top_on_the_structures_mesh": -0.39, "parting_Al1–C2_Å": 1.99, "bonded": "Al to 3 Al and 1 Cu; Cl to 1 Al"}, "top": {"eV_against_the_top_on_the_structures_mesh": 0.0, "parting_Al1–C2_Å": 3.05, "bonded": "Al to 2 Al; C to 1 Al"}, "after": {"eV_against_the_top_on_the_structures_mesh": -0.48, "parting_Al1–C2_Å": 4.29, "bonded": "Al to 3 Al and 2 Cu; C to 1 Al; Cl to 1 Al"}}, "at_the_top": {"bonds_to_the_slab_Å": {"Al1–Al(s)": [2.57, 2.63], "C2–Al(s)": [2.03]}, "own_bonds_Å": {"C2–H3": 1.1, "C2–H4": 1.11, "C2–C5": 1.52, "C5–H6": 1.1, "C5–H7": 1.1, "C5–H8": 1.11, "Al1–Cl9": 2.15}, "bader_charge_e": -0.88, "bader_charges_e": {"Al1": 0.65, "C2": -0.66, "H3": -0.02, "H4": -0.0, "C5": 0.02, "H6": -0.01, "H7": 0.01, "H8": -0.06, "Cl9": -0.81}, "work_function_eV": {"clean": 4.09, "with_it": 4.68}, "largest_move_of_a_slab_atom_Å": 0.4, "wavenumbers_cm-1": "29i 43 53 77 88 130 165 206 229 233 416 478 546 868 920 992 1143 1191 1337 1385 1421 1435 2850 2879 2922 2938 2967", "structure_Å": "Al1 0.00 0.00 1.86; C2 -2.89 0.88 2.29; H3 -2.21 0.31 2.95; H4 -3.89 0.46 2.51; C5 -2.84 2.36 2.66; H6 -1.86 2.81 2.44; H7 -3.05 2.53 3.73; H8 -3.61 2.93 2.10; Cl9 0.19 -0.44 3.95; Al(s) 0.45 1.89 0.18; Al(s) 0.69 -1.84 0.10; Al(s) -2.80 0.39 0.32"}}, "run_times": ["a search for a fragment's poses with the learned potential PET-MAD (124 atoms): 1,136 s on 16 vCPUs (Intel Xeon).", "a search for a step's saddles with the learned potential PET-MAD (124 atoms): 1,925 s on 16 vCPUs (Intel Xeon).", "rev-vdW-DF2 search for a saddle and its ends in our DFT code, with the learned potential PET-MAD choosing the steps, 2 runs (124 atoms): 1,447 to 3,102 s each on 16 vCPUs (Intel Xeon).", "rev-vdW-DF2 relaxation of a slab in our DFT code (115 atoms): 109 s on 16 vCPUs (Intel Xeon).", "rev-vdW-DF2 single point on a slab in our DFT code, with a search for lower electronic states, 3 runs (115 to 124 atoms): 36 to 521 s each on 16 vCPUs (AMD EPYC).", "r²SCAN+rVV10 single point on a slab in our DFT code, with a search for lower electronic states, 2 runs (115 to 124 atoms): 228 to 501 s each on 16 vCPUs (AMD EPYC, Intel Xeon).", "optB88-vdW single point on a slab in our DFT code, with a search for lower electronic states, 2 runs (115 to 124 atoms): 135 to 225 s each on 16 vCPUs (Intel Xeon).", "RPBE single point on a slab in our DFT code, with a search for lower electronic states, 2 runs (115 to 124 atoms): 52 to 85 s each on 16 vCPUs (AMD EPYC).", "searches for saddles and their ends with a learned potential, and not DFT (124 atoms): 25 s on one shared H100.", "rev-vdW-DF2 force constants of an adsorbate by finite differences in our DFT code, 2 runs (124 atoms): 473 to 2,490 s each on 16 vCPUs (AMD EPYC, Intel Xeon)."]}